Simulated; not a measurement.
{"formula": "BiCu3S3", "space_group": "P2_12_12_1", "property": "relaxed structure and ground state", "method": {"name": "RPBE", "program": "dft", "in_general": "The crystal is relaxed with density functional theory in a plane-wave PAW code, using RPBE, a GGA functional, with spin. DFT starts from a learned potential's guess (PET-MAD or PET-OMat) where that lies near the starting structure, and from the starting structure too where the guess goes far. A few collinear magnetic orders are tried wherever a moment survives, and the relaxation keeps the starting symmetry unless such an order lowers it. All this is at 0 K, for perfectly ordered crystals, without zero-point energy, spin–orbit coupling, a Hubbard U or long-range dispersion forces.", "caveats": ["Spin–orbit coupling, which is left out, may narrow or close this gap. In our tests on 266 insulators with bismuth, pooled over methods from PBE and r²SCAN to hybrids and G₀W₀, it took 0.45 eV off the gap in the median, and up to 1.7."]}, "structure": {"cell": {"a": 6.882, "b": 8.379, "c": 10.415}, "sites": [["Bi", "4a", 0.1349, 0.2221, 0.2677], ["Cu", "4a", 0.0197, 0.5703, 0.5408], ["Cu", "4a", 0.083, 0.1807, 0.5937], ["Cu", "4a", 0.1493, 0.3528, 0.9056], ["S", "4a", 0.0777, 0.8059, 0.4309], ["S", "4a", 0.0903, 0.8385, 0.052], ["S", "4a", 0.1005, 0.551, 0.7575]], "relaxed_in": "RPBE", "starting_structure": "a measured one from the Crystallography Open Database", "before_relaxation": {"space_group": "P2_12_12_1", "cell": {"a": 6.716, "b": 7.723, "c": 10.395}, "sites": [["Bi", "4a", 0.1286, 0.1972, 0.256], ["Cu", "4a", 0.0263, 0.5573, 0.5356], ["Cu", "4a", 0.0784, 0.1904, 0.6047], ["Cu", "4a", 0.1376, 0.3518, 0.9017], ["S", "4a", 0.0862, 0.8214, 0.4305], ["S", "4a", 0.0922, 0.8177, 0.0633], ["S", "4a", 0.1092, 0.5542, 0.7462]]}}, "values": {"volume_Å3_per_atom": 21.45, "density_g_per_cm3": 5.48, "formation_energy_eV_per_atom": -0.177, "band_gap_eV": 0.85, "least_direct_gap_eV": 0.9, "magnetic_order": "none"}, "measured": ["Measured at an unlisted temperature: a = 6.716 Å, b = 7.723 Å and c = 10.395 Å (Kocman and Nuffield, Acta Crystallographica B, 1973; COD 9007578). The relaxed volume is 11.4% larger. In the measured cell, the relaxed fractional coordinates put every atom within 0.24 Å of its measured place."], "notes_on_the_results": {"notes": ["Relaxed BiCu₃S₃: space group P2_12_12_1, 28 atoms in the primitive cell, 21.45 Å³ per atom, 5.48 g/cm³", "Neighbours: Bi has 3 S (1 at 2.62 and 2 at 2.63 Å) [BiS₃ trigonal pyramid]. Cu1 has 4 S (3 at 2.30 to 2.33 and 1 at 3.23 Å) and 2 Cu at 2.70 and 2.75 Å [CuS₃ trigonal plane]. Cu2 has 3 S (1 at 2.28, 1 at 2.30 and 1 at 2.34 Å) [CuS₃ trigonal plane]. Cu3 has 3 S (1 at 2.29, 1 at 2.32 and 1 at 2.34 Å) and 2 Cu at 2.70 and 2.75 Å [CuS₃ trigonal plane]. S1 has 4 Cu (2 at 2.32, 1 at 2.34 and 1 at 3.23 Å) and 1 Bi at 2.63 Å. S2 and S3 have 3 Cu at 2.28 to 2.34 Å and 1 Bi at 2.62 to 2.63 Å. The shortest Bi–Cu distance is 3.43 Å.", "DFT ends in this structure both from the starting structure and from a learned potential's guess.", "Formation energy: −0.177 eV per atom, from rhombohedral Bi (space group R-3m), fcc Cu (space group Fm-3m) and orthorhombic S₈ (space group Fddd).", "Magnetism: no moments survive from a start with parallel spins.", "Band gap (RPBE): 0.85 eV, indirect, from Γ to a point near k = (0.21, 0, 0.2). At their nearest, the two edges' k-points lie 0.23 Å⁻¹ apart. The least direct gap is 0.90 eV, at Γ. Spin–orbit coupling, which is left out, may narrow or close this gap. In our tests on 266 insulators with bismuth, pooled over methods from PBE and r²SCAN to hybrids and G₀W₀, it took 0.45 eV off the gap in the median, and up to 1.7. Here k is in the reciprocal axes of the conventional cell."]}, "run_times": {"this_calculation": ["The learned potential PET-MAD, first guess at the structure, which DFT may not use (28 atoms): 15 s on 4 vCPUs (Intel Xeon).", "RPBE single point, 3 runs (28 atoms): from 48 s (72 k-points) to 61 s (24 k-points, spin-polarised) on 4 vCPUs (AMD EPYC), summing to 2.8 min.", "RPBE single point, 2 runs (28 atoms, 96 k-points): 17 to 39 s each on 16 vCPUs.", "RPBE relaxation, 4 runs (28 atoms): from 13 s (36 k-points, 2 steps) to 46 s (36 k-points, 10 steps) on 16 vCPUs, summing to 2.0 min.", "RPBE single point with band energies, 2 runs (28 atoms, 54 k-points): 49 s (bands at 19 k-points) and 93 s (bands at 73 k-points) on 16 vCPUs (AMD EPYC).", "Together these used 98 vCPU-minutes."]}}